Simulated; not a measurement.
{"formula": "Pt9ZnAl2", "space_group": "P4/mmm", "property": "orbital make-up of the electronic states", "method": {"name": "r²SCAN, with Löwdin's projections of the states", "program": "our DFT code", "known_error": "In our tests on 61 crystals, our DFT code and VASP agreed within 0.05 eV on a centre and 1 point on a share nine times in ten, but another choice of orbitals often changes a share by 10 to 60% of itself, and typically moves a centre by 0.1 eV, or by 0.3 for an early metal's d and 0.7 for a metal's p."}, "notes": ["Our DFT code projects the states on free atoms' orbitals, made orthogonal by Löwdin's method, and our own script averages over energy, so counts and shares are approximate.", "A shell's centre is the mean energy of the middle 80% of its filled states, over all its element's atoms, and its marks are the means around their 10% and 90% points. Its count includes its share of the bonds, so a formally empty shell has one too.", "In our tests against measurement (in arXiv:1505.05245 and arXiv:2007.11150), r²SCAN put the d states of Zn and Cd 1.6 to 3.2 eV too high.", "Energies are from the Fermi level, and states are counted down to −12 eV, or −17 for Zn 3d and Al 3p. A shell may have gaps between its marks, so its centre is a mean and needn't be a level. Weight in a distant band can pull a mark far out, and the centre too.", "Densities of states are of both spins, and are converged to about 5%, except beside narrow peaks and in dips. Those at the Fermi level are averaged over about 0.1 eV, so beside a steep edge they take in its tail.", "The rest of the states lies in shells that aren't named, such as most elements' outer s, or in no orbital, as between the atoms. Most metals' empty p shells aren't projected on, so their neighbours' counts and shares take in part of that weight.", "These states are calculated without spin–orbit coupling, which would split Pt 5d."], "structure": {"cell": {"a": 3.895, "c": 11.658}, "sites": [["Pt", "1a", 0, 0, 0], ["Pt", "2e", 0, 0.5, 0.5], ["Pt", "2g", 0, 0, 0.3345], ["Pt", "4i", 0, 0.5, 0.1686], ["Zn", "1c", 0.5, 0.5, 0], ["Al", "2h", 0.5, 0.5, 0.3304]], "relaxed_in": "r²SCAN", "starting_structure": "a calculated one from the Alexandria database"}, "values": {"filled_shells": {"Pt 5d": {"electrons_per_atom": 9.0, "centre_eV": -3.53, "lower_mark_eV": -6.2, "upper_mark_eV": -1.1}, "Zn 3d": {"electrons_per_atom": 10.0, "centre_eV": -7.08, "lower_mark_eV": -7.4, "upper_mark_eV": -5.8}, "Al 3p": {"electrons_per_atom": 2.1, "centre_eV": -5.05, "lower_mark_eV": -8.1, "upper_mark_eV": -1.6}}, "states_at_the_fermi_level_per_eV_per_atom": 0.75, "mean_states_per_eV_per_atom_in_ranges_from_the_fermi_level": {"−1.5 to 0 eV": 0.81, "−0.3 to 0 eV": 0.67, "0 to 0.3 eV": 0.67, "0 to 1.5 eV": 0.27}, "shares_at_the_fermi_level_percent": {"Pt 5d": 83, "Al 3p": 3, "the rest": 14}, "states_at_the_fermi_level_per_eV_per_atom_of_its_element": {"Pt 5d": 0.83, "Zn 3d": 0.014, "Al 3p": 0.12}}, "ground_state": {"method": "r²SCAN", "program": "our DFT code", "energy_above_hull_meV_per_atom": 11, "magnetic_order": "none"}, "notes_on_the_results": {"notes": ["Within 1.5 eV of the Fermi level the density of states, per eV and atom and averaged over about 0.1 eV, is highest (1.28) at the lower end of that range. Within 1.5 eV of the Fermi level it is lowest (0.054) at +0.90 eV."]}, "run_times": {"this_property": ["Our DFT code, r²SCAN single point with density of states (12 atoms, 243 k-points, 1,734-point k-mesh for the density of states): 21 s on 16 vCPUs (AMD EPYC)."]}}